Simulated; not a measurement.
{"formula": "Ca4SbTe3", "space_group": "Pm-3m", "property": "electric field gradients and quadrupole couplings", "method": {"name": "r²SCAN+rVV10", "program": "dft", "known_error": "In our tests on 74 crystals, 83 quadrupole couplings of various elements lay typically 10% from the measured ones, and within 25% four times in five, though small ones can be far off."}, "notes": ["The gradients are for atoms at rest. Vzz is the tensor's principal value of largest size. A coupling is the size of eQVzz/h, for the isotope's tabulated quadrupole moment Q (Stone, IAEA, INDC(NDS)-0833, 2021). A site's number counts its element's sites in the structure's order.", "Spin–orbit coupling is left out, which can move the gradients at and beside Sb and Te. In our tests it moved some heavy elements' by next to nothing, and Bi's in Bi₂Se₃ by over half."], "caution": "Some of these results are doubtful; see the notes after them.", "structure": {"cell": {"a": 6.347}, "sites": [["Ca", "1a", 0, 0, 0], ["Ca", "3c", 0, 0.5, 0.5], ["Sb", "1b", 0.5, 0.5, 0.5], ["Te", "3d", 0.5, 0, 0]], "relaxed_in": "r²SCAN+rVV10", "starting_structure": "a calculated one from the Alexandria database"}, "values": {"sites": {"Ca1": {"Vzz_1e21_V_per_m2": 0.0}, "Ca2": {"Vzz_1e21_V_per_m2": -0.33, "asymmetry": 0.0, "Vzz_axis": "along ⟨100⟩ (towards a neighbouring Sb)", "isotope": "43Ca", "quadrupole_coupling_size_MHz": 0.323, "highest_NQR_line_MHz": 0.069}, "Sb": {"Vzz_1e21_V_per_m2": 0.0}, "Te": {"Vzz_1e21_V_per_m2": -2.66, "asymmetry": 0.0}}}, "ground_state": {"method": "r²SCAN+rVV10", "program": "dft", "energy_above_hull_meV_per_atom": 105, "magnetic_order": "none"}, "notes_on_the_results": {"notes": ["At Te, a coarser mesh of k-points may change the gradient by up to a quarter, or by 0.04 × 10²¹ V/m² where it is small.", "The remaining notes are on the crystal's structure and ground state.", "Spin–orbit coupling takes the ground state's density of states at the Fermi level from 0.54 to 0.42 per eV per atom."]}, "run_times": {"this_property": ["r²SCAN+rVV10 single point with electric field gradients (8 atoms, 1,458 k-points): 11 s on 16 vCPUs (Intel Xeon).", "r²SCAN+rVV10 single point with electric field gradients (8 atoms, 686 k-points): 24 s on 4 vCPUs (Intel Xeon).", "Together these used 4.5 vCPU-minutes."]}}